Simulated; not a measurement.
{"formula": "Ca3W2Si3O12", "space_group": "Ia-3d", "property": "relaxed structure and formation energy", "method": {"name": "r²SCAN+U (U = 3 eV on W)", "program": "dft", "known_error": "On oxides and halides with a U in our tests, it missed measured formation enthalpies by 0.03 eV per atom and volumes by 1% on average. Its competing phases and elements may have used any of our builds. Put on one zero, their energies agreed within 0.13 meV per atom in nine of ten, but about one magnetic run in fifty ended in another state."}, "notes": ["A learned potential took the relaxation's first steps, and DFT finished it. No distortion of lower symmetry was looked for, except any that an order of spins or orbitals brings, so the crystal may be unstable against one.", "The values with spin–orbit coupling rest on a further run, with no atom moved and the spins started along c. All the others leave it out.", "The hull is built from a list of measured and predicted phases of these elements, in the same method. Most of those were relaxed by a learned potential and then loosely by DFT, which in a few left the potential's cell as it was.", "The energies of the metals with a U, and of O₂, F₂ and Cl₂, each have a shift that is fitted to measured formation enthalpies.", "The formation energy is relative to fcc Ca, W's fitted energy, diamond Si and O₂'s fitted energy.", "Our list of phases has no other structure of this formula, so none was compared.", "The relaxed crystal is itself among the listed phases, one from the Materials Project.", "The formation energy isn't corrected for spin–orbit coupling.", "The gap in r²SCAN+U may be too narrow, but a U on Mo or W can also open a gap in a crystal that is really a metal.", "The magnetic orders were compared without spin–orbit coupling, which is strong on W, and can change which is lowest.", "r²SCAN+U can choose the wrong magnetic order, or give one to a crystal that really has none."], "caution": "Some of these results are doubtful; see the notes after them.", "values": {"formation_energy_eV_per_atom": -2.944, "energy_above_hull_meV_per_atom": 51, "band_gap_eV": 2.91, "gap_is_direct": false, "least_direct_gap_eV": 2.95, "density_g_per_cm3": 5.45, "volume_Å3_per_atom": 11.64, "magnetic_order": "antiferromagnetic", "kind_of_order_is_decided_in_this_method": true, "net_moment_μB_per_formula_unit": 0.0, "band_gap_with_spin_orbit_eV": 2.86, "dimensions_of_bonding": 3, "is_polar": false, "nearest_neighbours_Å": {"Si–O": 1.64, "W–O": 2.13, "Ca–O": 2.41}, "neighbours": {"Ca": "8 O (4 at 2.41 and 4 at 2.53 Å)", "W": "6 O at 2.13 Å [WO₆ octahedron]", "Si": "4 O at 1.64 Å [SiO₄ tetrahedron, angles 102 to 113°]", "O": "1 Si at 1.64 Å, 1 W at 2.13 Å (Si–O–W 131°) and 2 Ca at 2.41 and 2.53 Å"}, "shortest_distances_of_other_pairs_Å": {"Ca–Si": 3.08, "Ca–W": 3.44, "W–Si": 3.44, "Ca–Ca": 3.77, "Si–Si": 3.77}, "lowest_mixture_of_other_formulas": [{"formula": "CaSiO3", "space_group": "P-1", "share_of_atoms": 0.5, "formation_energy_eV_per_atom": -3.365, "structure_is_from": "the Materials Project"}, {"formula": "CaWO4", "space_group": "I4_1/a", "share_of_atoms": 0.3, "formation_energy_eV_per_atom": -2.815, "structure_is_from": "the Materials Project"}, {"formula": "SiO2", "space_group": "P3_221", "share_of_atoms": 0.15, "formation_energy_eV_per_atom": -3.12, "structure_is_from": "the Materials Project"}, {"formula": "W", "share_of_atoms": 0.05}], "energy_above_that_mixture_meV_per_atom": 51}, "structure": {"cell": {"a": 12.303}, "sites": [["Ca", "24c", 0.125, 0, 0.25], ["W", "16a", 0, 0, 0], ["Si", "24d", 0.375, 0, 0.25], ["O", "96h", 0.0412, 0.0517, 0.66]], "relaxed_in": "r²SCAN+U (U = 3 eV on W)", "before_relaxation": {"source": "a calculated one from the Alexandria database", "space_group": "Ia-3d", "cell": {"a": 12.474}, "sites": [["Ca", "24c", 0.125, 0, 0.25], ["W", "16a", 0, 0, 0], ["Si", "24d", 0.375, 0, 0.25], ["O", "96h", 0.0409, 0.0517, 0.6608]]}}, "notes_on_the_results": {"notes": ["Through its 8 O, Ca shares edges with 4 Ca, 4 W and 2 Si, and corners with 4 Si. Through its 6 O, W shares edges with 6 Ca, and corners with 6 Si. Through its 4 O, Si shares edges with 2 Ca, and corners with 4 Ca and 4 W.", "The lowest calculated mixture of competing phases rests on the fitted energy of W, with which that metal's compounds are usually off by 0.1 eV for each of its atoms, and seldom by over 0.3. Alloys and other metal-rich compounds of W are left out in r²SCAN+U, and one of them might lower the mixture.", "Occupations of the d shells' natural orbitals, out of 1 for each spin, with U = 3 eV on W: W, majority 0.99 × 2, 0.98, 0.26 × 2 and minority 0.24 × 2, 0.10 × 2, 0.09.", "The band gap is indirect, from H to Γ. The least direct gap lies at Γ."]}, "run_times": {"relaxation_and_ground_state": ["The learned potential PET-MAD, first guess at the structure, which DFT may not use (80 atoms): 23 s on 4 vCPUs (AMD EPYC).", "r²SCAN+U single point, 19 runs (spin-polarised): from 13 s (80 atoms, 2×2×2 k-mesh, light settings) to 71 s (160 atoms, 4 k-points, light settings) on 16 vCPUs (Intel Xeon), summing to 10 min.", "r²SCAN+U relaxation (80 atoms, 3×3×3 k-mesh, spin-polarised, 6 steps): 61 s on 16 vCPUs (Intel Xeon).", "r²SCAN+U single point (80 atoms, 2×2×2 k-mesh, light settings): 61 s on 4 vCPUs (Intel Xeon).", "r²SCAN+U single point with band energies, 3 runs (80 atoms, spin-polarised): from 17 s (2×2×2 k-mesh, bands at 5 k-points) to 1.9 min (4×4×4 k-mesh, bands at 8 k-points) on 16 vCPUs, summing to 3.3 min.", "r²SCAN+U+SOC single point with band energies (80 atoms, 2×2×2 k-mesh, bands at 5 k-points): 2.3 min on 16 vCPUs (Intel Xeon).", "Together these used 4.6 vCPU-hours."]}}